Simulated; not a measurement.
{"formula": "La2MgRhO6", "space_group": "P2_1/c", "property": "electric field gradients and quadrupole couplings", "method": {"name": "r²SCAN", "program": "dft", "known_error": "In our tests on 74 crystals, none a known magnet or with a U, 83 quadrupole couplings lay typically 10% from the measured ones, but small ones can be far off, and in four salts with nearly degenerate d orbitals Fe's Mössbauer splittings were mostly 1.6 to 3 times too large."}, "notes": ["The gradients are for atoms at rest. Vzz is the tensor's principal value of largest size. A coupling is the size of eQVzz/h, for the isotope's tabulated quadrupole moment Q (Stone, IAEA, INDC(NDS)-0833, 2021). A site's number counts its element's sites in the structure's order.", "The gradients are those of the magnetic state, whose order, uneven filling of the orbitals or slight distortion can give a site a gradient or an asymmetry that the structure's symmetry forbids. Where it makes a site's atoms differ, the largest is given. An NQR line leaves out the hyperfine field of that order, which would split it.", "The remaining notes are on the crystal's structure and ground state.", "r²SCAN can choose the wrong magnetic order, or give one to a crystal that really has none."], "caution": "Some of these results are doubtful; see the notes after them.", "values": {"sites": {"La": {"Vzz_1e21_V_per_m2": -10.5, "asymmetry": 0.62, "Vzz_axis": "at 40° to its shortest bond (to O)", "isotope": "139La", "quadrupole_coupling_size_MHz": 52.3, "highest_NQR_line_MHz": 10.7}, "Mg": {"Vzz_1e21_V_per_m2": 0.43, "asymmetry": 0.81, "isotope": "25Mg", "quadrupole_coupling_size_MHz": 2.09, "highest_NQR_line_MHz": 0.569}, "Rh": {"Vzz_1e21_V_per_m2": -16.8, "asymmetry": 0.1}, "O1": {"Vzz_1e21_V_per_m2": 7.96, "asymmetry": 0.27, "isotope": "17O", "quadrupole_coupling_size_MHz": 4.93, "highest_NQR_line_MHz": 1.46}, "O2": {"Vzz_1e21_V_per_m2": 7.22, "asymmetry": 0.59, "isotope": "17O", "quadrupole_coupling_size_MHz": 4.47, "highest_NQR_line_MHz": 1.26}, "O3": {"Vzz_1e21_V_per_m2": 7.02, "asymmetry": 0.48, "isotope": "17O", "quadrupole_coupling_size_MHz": 4.35, "highest_NQR_line_MHz": 1.25}}}, "structure": {"cell": {"a": 5.583, "b": 5.621, "c": 9.595, "beta": 125.2}, "sites": [["La", "4e", 0.2393, 0.0388, 0.7487], ["Mg", "2a", 0, 0, 0], ["Rh", "2d", 0.5, 0, 0.5], ["O", "4e", 0.1673, 0.2113, 0.4549], ["O", "4e", 0.2531, 0.7176, 0.459], ["O", "4e", 0.3319, 0.0162, 0.2538]], "relaxed_in": "r²SCAN", "starting_structure": "a measured one from the Crystallography Open Database"}, "ground_state": {"method": "r²SCAN", "program": "dft", "energy_above_hull_meV_per_atom": 0, "magnetic_order": "ferromagnetic", "kind_of_order_is_decided_in_this_method": false}, "notes_on_the_results": {"notes": ["Where the asymmetry is near 1, Vzz's sign and axis say little.", "The remaining notes are on the crystal's structure and ground state.", "The magnetic order is undecided, since the lowest states are too close to rank with confidence.", "The gap depends on the order: in r²SCAN and on the same k-points, another state, with opposed spins and no net moment, has a gap of 0.28 eV.", "Without a U, the gap in r²SCAN of a compound with moments on an open d shell can be several times too narrow.", "The ground state leaves out spin–orbit coupling, which is strong on Rh, and can change or remove the moments, and with them the order and any gap."]}, "run_times": {"this_property": ["r²SCAN single point with electric field gradients, 2 runs (20 atoms, spin-polarised): 52 s (350 k-points) and 2.4 min (768 k-points) on 16 vCPUs."]}}